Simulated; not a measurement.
{"subject": "Diffusion of Os along the coincidence interface of Cu(111) with Ti-terminated TiN(111)", "series": ["Solutes and the host's own atoms diffusing along the coincidence interface of Cu(111) with Ti-terminated TiN(111), in which the moving element changes", "Diffusion of Os along interfaces of Cu (fcc), in which the liner or cap changes"], "method": "Plane-wave PAW r²SCAN, at a cutoff of 540 eV, with no spin–orbit coupling, zero-point energy, tunnelling or entropy. The periodic cell has 147 sites and one defect, 8.8 Å from its images. Its size is fixed, as are the atoms at its second interface, 14.7 Å away through the Cu and 9.6 Å on the other side. The perfect crystal's cell has 108 sites, and meshes that are about as dense. A learned potential proposed the defect's forms and the hops between them, some of several atoms at once, from 4.5 Å into the Cu, where heights are negative, to 1.0 Å beyond the interface. The guest wasn't tried on the sites of the TiN or inside that, where it may lie lower. An optimiser of ours then relaxed on r²SCAN's forces the forms that might be lowest, and the forms and saddles of the lowest routes, aiming at 0.03 eV/Å, on 6 k-points and with a Gaussian smearing of 0.25 eV. It passed by those of the host's hops that the potential, corrected by the case's DFT results, put about 0.3 eV or more under their route's top. Hops in which atoms pass from site to site in a ring round the cell were left out. Each relaxed hop was traced from end to end, in steps that move no atom by more than about 1 Å, so a short one may have no points but its ends and its top. No frequencies were calculated. Each energy is a single point on 35 k-points, with a search for lower electronic states, extrapolated from a smearing of 0.15 eV. There the program solves a few k-points and interpolates to the rest, and the search's trials take a coarser mesh. The other methods are such single points on r²SCAN's deciding structures, on 35 k-points, scaled to their own volume of Cu: PBEsol (480 eV, lengths × 0.9964) and RPBE (480 eV, lengths × 1.0269). Lengths, charges and moments are r²SCAN's. A route is a chain of hops that carries Os on without end, at least partly along the named direction, and its migration barrier is its highest point over that defect's lowest form. A guest and its vacancy or extra atom travel together, within about half the cell's width, so routes on which they part are left out. Each activation energy counts from the lowest state in its own cell, so where the interface binds the mover it can have a higher one than the crystal and still carry more. An activation energy adds the cost of forming that defect from the lowest state of Os in the same cell, with the host's atoms taken from or given to the perfect crystal.", "known_errors": "In random cases without a gap, a second search, twice as hard and on another potential, changed the easiest direction's value by 0.03 eV on average (2% of the mean value), and by over 0.1 eV in 4 of 32, and the other direction's by 0.02 eV on average (1% of the mean value), and by over 0.1 eV in 3 of 32. In tests, mostly of metals' grain boundaries, a new search in a cell of about twice the area changed the easiest direction's value by 0.15 eV on average (8% of the mean value), and by over 0.1 eV in 7 of 12, and the other direction's by 0.13 eV on average (6% of the mean value), and by over 0.1 eV in 3 of 11. One ordered boundary or interface at 0 K isn't a real one, which is more disordered and has many routes.", "lab_check": "This sort missed its lab check, of activation energies along wires' interfaces. Differences between liners or caps were off by 0.39 eV, or 128% of their measured size. Real liners and caps are often amorphous, and ours are crystals.", "clean_interface": {"method": "r²SCAN", "surface_cells_of_wire_and_partner": [4, 3], "angle_between_their_shortest_lattice_vectors_deg": 30.0, "wire_strain_percent": 0, "partner_principal_strains_percent": [-2.4, -2.4], "wire_thickness_A": 14.7, "partner_thickness_A": 9.6, "wire_atoms_in_a_full_layer": 12, "wire_atoms_added_at_the_interface": 0, "wires_outer_layers": [{"atoms": 12, "spacing_from_the_partners_first_layer_A": 2.27}], "pairs_across_the_interface": {"Cu-N": {"shortest_A": 3.52}, "Cu-Ti": {"shortest_A": 2.5, "within_3.5_A": {"pairs_per_nm2": 54.2, "mean_A": 2.87}}}, "work_of_separation_J_m2": 3.65, "work_of_parting_one_layer_within_the_wire_J_m2": 3.0, "found_by": "learned potentials' searches over translations and the number of the wire's atoms, with the lowest forms relaxed in r²SCAN. The orientation and termination were chosen, and the interface was kept sharp."}, "doubts": ["Some of these results are doubtful; see the notes after them."], "in_the_perfect_crystal": [{"defect": "Os on a site", "searched": {"PET-MAD": {"starts": 5, "forms": 1}, "r²SCAN": {"forms": 1}}, "forms": [{"form": "A", "Os": {"neighbours_A": {"Cu": [2.55, 2.55, 2.55, 2.56, 2.56, 2.56, 2.56, 2.56, 2.56, 2.56, 2.56, 2.56]}, "next_atom_beyond_those_A": 3.58, "Voronoi_volume_A3": 11.8, "from_the_nearest_Cu_site_A": 0.0, "Bader_charge_e": -0.43, "moment_muB": 0.0}, "over_the_lowest_form_eV": {"r²SCAN": 0.0}}], "lowest_form_over_the_lowest_state_of_Os_here_eV": {"r²SCAN": 0.0, "PBEsol": 0.0, "RPBE": 0.0}}, {"defect": "Os in place of Cu, with one Cu vacancy", "searched": {"PET-MAD": {"starts": 20, "forms": 6, "paths": 9}, "r²SCAN": {"forms": 5, "paths": 1}}, "forms": [{"form": "A", "Os": {"neighbours_A": {"Cu": [2.54, 2.55, 2.55, 2.55, 2.55, 2.55, 2.55, 2.55, 2.56, 2.56, 2.56, 2.56]}, "next_atom_beyond_those_A": 3.58, "Voronoi_volume_A3": 11.7, "from_the_nearest_Cu_site_A": 0.01, "Bader_charge_e": -0.44, "moment_muB": 0.0}, "emptiest_Cu_site_before_it_was_emptied": {"neighbours_A": {"Cu": [2.53, 2.53, 2.53, 2.53, 2.53, 2.53, 2.53, 2.53, 2.53, 2.53, 2.53, 2.53]}, "next_atom_beyond_those_A": 3.58, "Voronoi_volume_A3": 11.4}, "nearest_atom_to_that_site_now_A": 2.49, "Os_to_that_A": 3.57, "over_the_lowest_form_eV": {"r²SCAN": 0.0}}, {"form": "B", "Os": {"neighbours_A": {"Cu": [2.54, 2.55, 2.55, 2.55, 2.55, 2.56, 2.56, 2.56, 2.56, 2.56, 2.56, 2.56]}, "next_atom_beyond_those_A": 3.57, "Voronoi_volume_A3": 11.8, "from_the_nearest_Cu_site_A": 0.02, "Bader_charge_e": -0.42, "moment_muB": 0.0}, "emptiest_Cu_site_before_it_was_emptied": {"neighbours_A": {"Cu": [2.53, 2.53, 2.53, 2.53, 2.53, 2.53, 2.53, 2.53, 2.53, 2.53, 2.53, 2.53]}, "next_atom_beyond_those_A": 3.58, "Voronoi_volume_A3": 11.4}, "nearest_atom_to_that_site_now_A": 2.48, "Os_to_that_A": 4.36, "over_the_lowest_form_eV": {"r²SCAN": 0.01}}, {"form": "C", "Os": {"neighbours_A": {"Cu": [2.55, 2.55, 2.55, 2.56, 2.56, 2.56, 2.56, 2.56, 2.56, 2.56, 2.56, 2.56]}, "next_atom_beyond_those_A": 3.57, "Voronoi_volume_A3": 11.8, "from_the_nearest_Cu_site_A": 0.01, "Bader_charge_e": -0.43, "moment_muB": 0.0}, "emptiest_Cu_site_before_it_was_emptied": {"neighbours_A": {"Cu": [2.53, 2.53, 2.53, 2.53, 2.53, 2.53, 2.53, 2.53, 2.53, 2.53, 2.53, 2.53]}, "next_atom_beyond_those_A": 3.58, "Voronoi_volume_A3": 11.4}, "nearest_atom_to_that_site_now_A": 2.49, "Os_to_that_A": 5.65, "over_the_lowest_form_eV": {"r²SCAN": 0.07}}, {"form": "D", "Os": {"neighbours_A": {"Cu": [2.52, 2.52, 2.52, 2.52, 2.55, 2.55, 2.56, 2.57, 2.57, 2.57, 2.57]}, "next_atom_beyond_those_A": 3.52, "Voronoi_volume_A3": 12.6, "from_the_nearest_Cu_site_A": 0.05, "Bader_charge_e": -0.4, "moment_muB": 0.0}, "emptiest_Cu_site_before_it_was_emptied": {"neighbours_A": {"Cu": [2.53, 2.53, 2.53, 2.53, 2.53, 2.53, 2.53, 2.53, 2.53, 2.53, 2.53, 2.53]}, "next_atom_beyond_those_A": 3.58, "Voronoi_volume_A3": 11.4}, "nearest_atom_to_that_site_now_A": 2.48, "Os_to_that_A": 2.48, "over_the_lowest_form_eV": {"r²SCAN": 0.16}}], "lowest_form_over_the_lowest_state_of_Os_here_eV": {"r²SCAN": 1.12, "PBEsol": 1.22, "RPBE": 0.96}, "main_hops": [{"hop": 1, "between_forms": ["D", "D"], "atoms_that_move_A": [["Os", 2.43]], "Os_at_the_top": {"neighbours_A": {"Cu": [2.41, 2.41, 2.41, 2.41, 2.7, 2.71, 2.71, 2.71]}, "next_atom_beyond_those_A": 3.28, "Voronoi_volume_A3": 14.7, "Bader_charge_e": -0.3, "moment_muB": 0.0}, "top_over_its_two_ends_eV": {"r²SCAN": [1.42, 1.42]}, "top_over_the_lowest_form_eV": {"r²SCAN": 1.58}}], "lowest_route_in_any_direction": {"hops_in_a_repeat": 4, "repeat_A": 2.53, "highest_hop": 1, "migration_barrier_eV": {"r²SCAN": 1.58, "PBEsol": 1.56, "RPBE": 1.48}}}, {"defect": "Os as an interstitial, or on a site beside an interstitial Cu atom", "not_calculated": "The learned potential put this defect's forms, and any routes that it found, over 1 eV above another's."}], "at_the_interface": [{"defect": "Os on a site", "searched": {"PET-MAD": {"starts": 20, "forms": 4}, "r²SCAN": {"forms": 2}}, "forms": [{"form": "A", "Os": {"height_A": -0.98, "neighbours_A": {"Ti": [2.38, 2.89, 2.93], "Cu": [2.47, 2.57, 2.58, 2.6, 2.6, 2.63, 2.67, 2.68, 2.73]}, "next_atom_beyond_those_A": 3.38, "Voronoi_volume_A3": 12.9, "from_the_nearest_Cu_site_A": 0.19, "moment_muB": 0.0}, "over_the_lowest_form_eV": {"r²SCAN": 0.0}}, {"form": "B", "Os": {"height_A": -0.89, "neighbours_A": {"Cu": [2.51, 2.51, 2.51, 2.67, 2.67, 2.67, 2.75, 2.75, 2.75], "Ti": [2.57, 2.57, 2.58]}, "next_atom_beyond_those_A": 3.61, "Voronoi_volume_A3": 12.6, "from_the_nearest_Cu_site_A": 0.18, "moment_muB": -0.0}, "over_the_lowest_form_eV": {"r²SCAN": 0.02}}], "lowest_form_over_the_lowest_state_of_Os_here_eV": {"r²SCAN": 0.0, "PBEsol": 0.0, "RPBE": 0.0}}, {"defect": "Os in place of Cu, with one Cu vacancy", "searched": {"PET-MAD": {"starts": 96, "forms": 73, "paths": 202}, "r²SCAN": {"forms": 17, "paths": 21, "further_tops_looked_at": 13}}, "forms": [{"form": "A", "Os": {"height_A": -0.88, "neighbours_A": {"Ti": [2.51, 2.52, 2.74], "Cu": [2.51, 2.52, 2.62, 2.62, 2.66, 2.67, 2.71, 2.76]}, "next_atom_beyond_those_A": 3.48, "Voronoi_volume_A3": 13.7, "from_the_nearest_Cu_site_A": 0.33, "Bader_charge_e": -1.16, "moment_muB": -0.0}, "emptiest_Cu_site_before_it_was_emptied": {"height_A": -1.16, "neighbours_A": {"Cu": [2.4, 2.49, 2.53, 2.53, 2.54, 2.54, 2.54, 2.59, 2.66], "Ti": [2.5]}, "next_atom_beyond_those_A": 3.12, "Voronoi_volume_A3": 12.5}, "nearest_atom_to_that_site_now_A": 2.14, "Os_to_that_A": 2.14, "over_the_lowest_form_eV": {"r²SCAN": 0.0}}, {"form": "B", "Os": {"height_A": -0.93, "neighbours_A": {"Ti": [2.41, 2.67, 2.98], "Cu": [2.49, 2.55, 2.59, 2.61, 2.62, 2.63, 2.68, 2.74]}, "next_atom_beyond_those_A": 3.34, "Voronoi_volume_A3": 13.6, "from_the_nearest_Cu_site_A": 0.4, "Bader_charge_e": -1.08, "moment_muB": 0.0}, "emptiest_Cu_site_before_it_was_emptied": {"height_A": -1.16, "neighbours_A": {"Cu": [2.4, 2.49, 2.53, 2.53, 2.54, 2.54, 2.54, 2.59, 2.66], "Ti": [2.5]}, "next_atom_beyond_those_A": 3.12, "Voronoi_volume_A3": 12.5}, "nearest_atom_to_that_site_now_A": 2.02, "Os_to_that_A": 2.45, "over_the_lowest_form_eV": {"r²SCAN": 0.03}}, {"form": "C", "Os": {"height_A": -0.92, "neighbours_A": {"Ti": [2.41, 2.67, 2.94], "Cu": [2.49, 2.57, 2.58, 2.61, 2.62, 2.62, 2.68, 2.74]}, "next_atom_beyond_those_A": 3.32, "Voronoi_volume_A3": 13.6, "from_the_nearest_Cu_site_A": 0.4, "Bader_charge_e": -1.09, "moment_muB": 0.0}, "emptiest_Cu_site_before_it_was_emptied": {"height_A": -1.16, "neighbours_A": {"Cu": [2.4, 2.49, 2.53, 2.53, 2.54, 2.54, 2.54, 2.59, 2.66], "Ti": [2.5]}, "next_atom_beyond_those_A": 3.12, "Voronoi_volume_A3": 12.5}, "nearest_atom_to_that_site_now_A": 2.02, "Os_to_that_A": 2.48, "over_the_lowest_form_eV": {"r²SCAN": 0.04}}, {"form": "D", "Os": {"height_A": -1.03, "neighbours_A": {"Ti": [2.33], "Cu": [2.5, 2.56, 2.58, 2.6, 2.62, 2.62, 2.65, 2.68, 2.69]}, "next_atom_beyond_those_A": 3.11, "Voronoi_volume_A3": 13.0, "from_the_nearest_Cu_site_A": 0.26, "Bader_charge_e": -0.88, "moment_muB": 0.0}, "emptiest_Cu_site_before_it_was_emptied": {"height_A": -1.16, "neighbours_A": {"Cu": [2.4, 2.49, 2.53, 2.53, 2.54, 2.54, 2.54, 2.59, 2.66], "Ti": [2.5]}, "next_atom_beyond_those_A": 3.12, "Voronoi_volume_A3": 12.5}, "nearest_atom_to_that_site_now_A": 2.05, "Os_to_that_A": 4.91, "over_the_lowest_form_eV": {"r²SCAN": 0.3}}], "main_hops": [{"hop": 1, "between_forms": ["D", "one that isn't listed"], "atoms_that_move_A": [["Cu", 1.9]], "Cu_at_the_top": {"height_A": -1.01, "neighbours_A": {"Cu": [2.33, 2.37, 2.41]}, "next_atom_beyond_those_A": 2.66, "Voronoi_volume_A3": 14.8, "Bader_charge_e": -0.37, "moment_muB": -0.0}, "top_over_the_lowest_form_eV": {"r²SCAN": 0.76}}, {"hop": 2, "between_forms": ["one that isn't listed", "one that isn't listed"], "atoms_that_move_A": [["Cu", 2.36]], "Cu_at_the_top": {"height_A": -2.16, "neighbours_A": {"Cu": [2.33, 2.35, 2.37, 2.39, 2.67, 2.71, 2.71, 2.75]}, "next_atom_beyond_those_A": 3.13, "Voronoi_volume_A3": 14.3, "Bader_charge_e": 0.06, "moment_muB": -0.0}, "top_over_the_lowest_form_eV": {"r²SCAN": 0.85}}, {"hop": 3, "between_forms": ["D", "B"], "atoms_that_move_A": [["Cu", 2.49], ["Os", 2.48], ["Cu", 2.37]], "Os_at_the_top": {"height_A": -0.85, "neighbours_A": {"Ti": [2.43, 2.48, 2.71], "Cu": [2.51, 2.52, 2.53, 2.86, 2.93, 3.03]}, "next_atom_beyond_those_A": 3.21, "Voronoi_volume_A3": 15.2, "Bader_charge_e": -1.07, "moment_muB": 0.0}, "top_over_its_two_ends_eV": {"r²SCAN": [0.55, 0.82]}, "top_over_the_lowest_form_eV": {"r²SCAN": 0.85}}], "lowest_route_along_[-101]": {"hops_in_a_repeat": 14, "repeat_A": {"[-101]": 2.53, "[1-21]": 4.38}, "highest_hop": 3, "migration_barrier_eV": {"r²SCAN": 0.85, "PBEsol": 0.91, "RPBE": 0.75}}, "lowest_route_along_[1-21]": {"hops_in_a_repeat": 14, "repeat_A": {"[-101]": 2.53, "[1-21]": 4.38}, "highest_hop": 3, "migration_barrier_eV": {"r²SCAN": 0.85, "PBEsol": 0.91, "RPBE": 0.75}}}, {"defect": "Os as an interstitial, or on a site beside an interstitial Cu atom", "searched": {"PET-MAD": {"starts": 116, "forms": 24, "paths": 184}, "r²SCAN": {"forms": 1, "further_tops_looked_at": 5}}, "forms": [{"form": "A", "Os": {"height_A": -0.71, "neighbours_A": {"Cu": [2.38, 2.45, 2.58, 2.6, 2.61, 2.62, 2.84, 2.97, 3.05], "Ti": [2.48, 2.5, 2.51]}, "next_atom_beyond_those_A": 3.48, "Voronoi_volume_A3": 12.4, "from_the_nearest_Cu_site_A": 0.36, "moment_muB": 0.0}, "Cu_atom_farthest_off_a_site": {"height_A": -3.92, "neighbours_A": {"Cu": [2.11, 2.22, 2.22, 2.25, 2.26, 2.5, 2.54, 2.57, 2.65, 2.65]}, "next_atom_beyond_those_A": 3.48, "Voronoi_volume_A3": 10.0, "from_the_nearest_Cu_site_A": 1.12}, "Os_to_that_A": 3.81, "host_atoms_well_off_their_sites": 2, "over_the_lowest_form_eV": {"r²SCAN": 0.0}}], "main_hops": [], "lowest_route_along_[-101]": "None was finished.", "lowest_route_along_[1-21]": "None was finished."}], "result": {"in the perfect crystal": {"carried_in_r²SCAN_by": "Os in place of Cu, with one Cu vacancy", "activation_energy_eV": {"r²SCAN": 2.69, "PBEsol": 2.78, "RPBE": 2.44}}, "along [-101]": {"carried_in_r²SCAN_by": "Os in place of Cu, with one Cu vacancy", "activation_energy_eV": {"r²SCAN": 1.72, "PBEsol": 1.9, "RPBE": 1.62}}, "along [1-21]": {"carried_in_r²SCAN_by": "Os in place of Cu, with one Cu vacancy", "activation_energy_eV": {"r²SCAN": 1.72, "PBEsol": 1.9, "RPBE": 1.62}}, "segregation_energy_eV_negative_if_bound": {"r²SCAN": -1.13, "PBEsol": -1.03, "RPBE": -1.06}, "easiest_top_over_the_lowest_state_in_the_perfect_crystal_eV": {"r²SCAN": 0.58, "PBEsol": 0.87, "RPBE": 0.56}, "easiest_direction_less_the_perfect_crystal_eV": {"r²SCAN": -0.98, "PBEsol": -0.87, "RPBE": -0.82}, "agreement": "The methods agree on the sign. In r²SCAN, PBEsol and RPBE the activation energy is lower along the interface. They span 0.16 eV, or 16% of the largest.", "with_the_segregation_energy_counted": {"about": "That difference plus the segregation energy is the change in the activation energy of the flux of Os, while it's dilute and in equilibrium with the perfect crystal. A strongly bound one soon fills its sites, and then gains less.", "easiest_direction_less_the_perfect_crystal_eV": {"r²SCAN": -2.11, "PBEsol": -1.91, "RPBE": -1.88}, "agreement": "The methods agree on the sign. In r²SCAN, PBEsol and RPBE that flux has a lower activation energy along the interface. They span 0.23 eV, or 11% of the largest."}, "log10_rates": {"about": "The common logarithm of (kT/h) exp(−E/kT), per second, with that activation energy as E. The prefactor is assumed, and entropies and correlation are left out, so it may be off by a few powers of ten.", "at_100_C": {"easiest direction": {"r²SCAN": -10.3, "PBEsol": -12.8, "RPBE": -9.0, "spread": 3.8}, "perfect crystal": {"r²SCAN": -23.4, "PBEsol": -24.7, "RPBE": -20.1, "spread": 4.6}}, "at_400_C": {"easiest direction": {"r²SCAN": 0.3, "PBEsol": -1.1, "RPBE": 1.0, "spread": 2.1}, "perfect crystal": {"r²SCAN": -7.0, "PBEsol": -7.7, "RPBE": -5.1, "spread": 2.6}}}}, "structures": {"of": "Os in place of Cu, with one Cu vacancy, at the interface, relaxed in r²SCAN", "cell_A": [[7.5849, 4.3791, 0.0], [-7.5849, 4.3791, 0.0], [0.0, 0.0, 24.2582]], "interface_at_z_A": 12.13, "symbols": "N N N Ti Ti Ti N N N Ti Ti Ti N N N Ti Ti Ti Cu Cu Cu Cu Cu Cu Cu Cu Cu Cu Cu Cu Ti Ti Ti N N N Ti Ti Ti N N N Ti Ti Ti Ti Ti Ti N N N Ti Ti Ti N N N Ti Ti Ti Ti Ti Ti N N N Ti Ti Ti N N N Ti Ti Ti Cu Cu Cu Cu Cu Cu Cu Cu Cu Cu Cu Cu Cu Cu Cu Cu Cu Cu Cu Cu Cu Cu Cu Cu Cu Cu Cu Cu Cu Cu Cu Cu Cu Cu Cu Cu Cu Cu Cu Cu Cu Cu Cu Cu Cu Cu Cu Cu Cu Cu Cu Cu Cu Cu Cu Cu Cu Cu Cu Cu Cu Cu Cu Cu Cu Cu Cu Cu Cu Cu Os", "lowest_form_A": [[-1.7, 2.94, 19.38], [0.83, 1.48, 19.42], [3.36, 0.02, 19.42], [2.54, 1.51, 20.56], [-2.52, 4.37, 20.56], [-0.04, 2.94, 20.56], [-4.22, 7.32, 19.38], [-1.7, 5.86, 19.42], [0.83, 4.4, 19.42], [0.01, 5.89, 20.56], [-5.05, 8.75, 20.56], [-2.57, 7.32, 20.56], [0.83, 7.32, 19.38], [3.36, 5.86, 19.42], [5.89, 4.4, 19.42], [5.06, 5.89, 20.56], [0.01, 8.75, 20.56], [2.49, 7.32, 20.56], [0.97, 2.94, 22.84], [2.03, 0.63, 22.84], [4.56, 0.86, 22.84], [-1.7, 2.94, 22.77], [-1.56, 7.32, 22.84], [-0.5, 5.01, 22.84], [2.03, 5.24, 22.84], [-4.22, 7.32, 22.77], [3.5, 7.32, 22.84], [4.56, 5.01, 22.84], [7.08, 5.24, 22.84], [0.83, 7.32, 22.77], [2.52, 1.52, 13.27], [-2.5, 4.35, 13.22], [-0.06, 2.96, 13.25], [-0.85, 1.49, 14.43], [1.65, 0.05, 14.4], [1.68, 2.95, 14.43], [3.36, 0.04, 15.63], [-1.7, 2.96, 15.65], [0.83, 1.49, 15.63], [-0.01, 0.03, 16.9], [-0.01, 2.95, 16.91], [2.51, 1.48, 16.91], [1.67, 2.94, 18.18], [-0.85, 1.48, 18.18], [1.68, 0.03, 18.18], [-0.01, 5.92, 13.27], [-5.05, 8.76, 13.27], [-2.56, 7.34, 13.27], [-3.38, 5.86, 14.4], [-0.85, 4.43, 14.43], [-0.86, 7.36, 14.4], [0.83, 4.42, 15.64], [-4.22, 7.33, 15.65], [-1.71, 5.87, 15.64], [-2.54, 4.41, 16.91], [-2.54, 7.33, 16.91], [-0.01, 5.87, 16.91], [-0.86, 7.32, 18.18], [-3.38, 5.86, 18.18], [-0.85, 4.41, 18.18], [5.06, 5.92, 13.25], [-0.02, 8.81, 13.11], [2.47, 7.35, 13.27], [1.67, 5.87, 14.41], [4.2, 4.41, 14.43], [4.19, 7.34, 14.43], [5.88, 4.41, 15.63], [0.82, 7.34, 15.63], [3.35, 5.87, 15.64], [2.52, 4.41, 16.91], [2.51, 7.33, 16.91], [5.04, 5.87, 16.91], [4.2, 7.32, 18.18], [1.68, 5.86, 18.18], [4.21, 4.41, 18.18], [2.15, 2.14, 0.65], [3.39, -0.03, 0.66], [0.84, -0.04, 0.66], [-0.39, 2.19, 0.67], [3.42, 1.39, 2.72], [2.14, 3.57, 2.73], [-0.38, 3.58, 2.73], [0.89, 1.39, 2.73], [-0.35, 0.62, 4.81], [-1.61, 2.81, 4.8], [0.91, 2.81, 4.8], [2.18, 0.62, 4.8], [0.94, -0.15, 6.88], [-0.33, 2.04, 6.89], [2.19, 2.04, 6.86], [3.47, -0.15, 6.86], [-0.3, 3.44, 8.95], [0.95, 1.25, 8.97], [3.44, 1.29, 8.9], [2.22, 3.47, 8.92], [1.07, 2.64, 11.02], [2.21, 0.42, 11.02], [-0.38, 6.52, 0.66], [0.86, 4.35, 0.66], [-1.69, 4.34, 0.66], [-2.92, 6.57, 0.66], [0.89, 5.77, 2.73], [-0.38, 7.96, 2.74], [-2.91, 7.96, 2.73], [-1.64, 5.77, 2.72], [-2.88, 5.0, 4.79], [-4.15, 7.18, 4.79], [-1.62, 7.19, 4.8], [-0.35, 5.0, 4.79], [-1.58, 4.23, 6.86], [-2.86, 6.42, 6.86], [-0.33, 6.43, 6.85], [0.93, 4.24, 6.86], [-2.82, 7.81, 8.94], [-1.55, 5.66, 8.9], [0.95, 5.68, 8.9], [-0.29, 7.86, 8.97], [-1.44, 7.04, 11.02], [-0.24, 4.85, 10.99], [-2.87, 5.0, 10.88], [-4.09, 7.11, 11.06], [4.68, 6.52, 0.66], [5.92, 4.35, 0.67], [3.36, 4.34, 0.66], [2.14, 6.57, 0.66], [5.95, 5.77, 2.73], [4.68, 7.95, 2.73], [2.15, 7.96, 2.73], [3.42, 5.77, 2.72], [2.18, 5.0, 4.78], [0.92, 7.19, 4.8], [3.45, 7.18, 4.79], [4.71, 5.0, 4.8], [3.47, 4.22, 6.86], [2.22, 6.41, 6.85], [4.75, 6.42, 6.87], [6.0, 4.23, 6.9], [2.23, 7.82, 8.93], [3.52, 5.64, 8.9], [6.04, 5.64, 9.01], [4.77, 7.84, 8.91], [3.55, 7.05, 10.99], [4.82, 4.78, 11.02], [2.23, 4.98, 10.9], [0.98, 7.09, 11.06], [-1.54, 2.71, 11.24]], "top_of_the_easiest_route_A": [[-1.7, 2.94, 19.38], [0.83, 1.48, 19.42], [3.36, 0.02, 19.42], [2.54, 1.51, 20.56], [-2.52, 4.37, 20.56], [-0.04, 2.94, 20.56], [-4.22, 7.32, 19.38], [-1.7, 5.86, 19.42], [0.83, 4.4, 19.42], [0.01, 5.89, 20.56], [-5.05, 8.75, 20.56], [-2.57, 7.32, 20.56], [0.83, 7.32, 19.38], [3.36, 5.86, 19.42], [5.89, 4.4, 19.42], [5.06, 5.89, 20.56], [0.01, 8.75, 20.56], [2.49, 7.32, 20.56], [0.97, 2.94, 22.84], [2.03, 0.63, 22.84], [4.56, 0.86, 22.84], [-1.7, 2.94, 22.77], [-1.56, 7.32, 22.84], [-0.5, 5.01, 22.84], [2.03, 5.24, 22.84], [-4.22, 7.32, 22.77], [3.5, 7.32, 22.84], [4.56, 5.01, 22.84], [7.08, 5.24, 22.84], [0.83, 7.32, 22.77], [2.54, 1.48, 13.23], [-2.47, 4.39, 13.26], [0.05, 2.93, 13.13], [-0.82, 1.5, 14.41], [1.7, 0.02, 14.43], [1.7, 2.94, 14.43], [3.4, 0.03, 15.63], [-1.67, 2.96, 15.63], [0.85, 1.49, 15.64], [0.0, 0.02, 16.91], [0.0, 2.94, 16.91], [2.53, 1.48, 16.91], [1.68, 2.94, 18.18], [-0.84, 1.48, 18.18], [1.68, 0.03, 18.18], [0.02, 5.9, 13.25], [-5.03, 8.76, 13.27], [-2.54, 7.34, 13.27], [-3.33, 5.86, 14.42], [-0.81, 4.42, 14.41], [-0.84, 7.34, 14.41], [0.84, 4.41, 15.63], [-4.19, 7.32, 15.65], [-1.67, 5.87, 15.64], [-2.52, 4.4, 16.91], [-2.52, 7.33, 16.91], [0.01, 5.86, 16.91], [-0.85, 7.32, 18.18], [-3.37, 5.86, 18.18], [-0.84, 4.4, 18.18], [5.07, 5.87, 13.28], [0.05, 8.82, 13.23], [2.52, 7.3, 13.26], [1.7, 5.86, 14.42], [4.23, 4.41, 14.44], [4.23, 7.33, 14.4], [5.91, 4.4, 15.64], [0.85, 7.32, 15.64], [3.38, 5.87, 15.65], [2.53, 4.4, 16.91], [2.53, 7.33, 16.91], [5.07, 5.87, 16.91], [4.21, 7.32, 18.18], [1.68, 5.86, 18.18], [4.21, 4.4, 18.18], [2.06, 2.16, 0.67], [3.3, -0.0, 0.66], [0.75, -0.01, 0.66], [-0.48, 2.21, 0.66], [3.25, 1.44, 2.74], [1.99, 3.62, 2.75], [-0.54, 3.62, 2.73], [0.72, 1.43, 2.73], [-0.6, 0.67, 4.78], [-1.87, 2.87, 4.77], [0.67, 2.87, 4.81], [1.93, 0.69, 4.8], [0.62, -0.08, 6.83], [-0.67, 2.11, 6.82], [1.87, 2.13, 6.92], [3.15, -0.05, 6.86], [-0.68, 3.5, 8.89], [0.48, 1.32, 8.87], [3.04, 1.4, 8.98], [1.8, 3.54, 9.17], [0.77, -1.2, 11.06], [-1.12, 0.43, 10.98], [-1.91, 2.75, 11.04], [-0.47, 6.54, 0.66], [0.78, 4.37, 0.67], [-1.78, 4.36, 0.65], [-3.01, 6.59, 0.67], [0.73, 5.8, 2.74], [-0.55, 7.99, 2.72], [-3.08, 8.0, 2.74], [-1.8, 5.8, 2.72], [-3.12, 5.06, 4.79], [-4.39, 7.24, 4.83], [-1.86, 7.24, 4.8], [-0.58, 5.05, 4.8], [-1.9, 4.3, 6.82], [-3.17, 6.49, 6.89], [-0.64, 6.48, 6.85], [0.65, 4.3, 6.92], [-3.17, 7.91, 9.01], [-1.95, 5.69, 8.91], [0.55, 5.77, 8.97], [-0.67, 7.91, 8.9], [-0.62, 4.7, 11.01], [-3.34, 5.05, 10.99], [-4.3, 7.24, 11.11], [4.58, 6.54, 0.66], [5.83, 4.37, 0.66], [3.28, 4.36, 0.66], [2.04, 6.59, 0.66], [5.78, 5.81, 2.72], [4.51, 8.0, 2.72], [1.98, 8.01, 2.73], [3.25, 5.81, 2.72], [1.94, 5.05, 4.82], [0.67, 7.24, 4.78], [3.19, 7.25, 4.79], [4.46, 5.05, 4.8], [3.15, 4.29, 6.92], [1.88, 6.5, 6.86], [4.4, 6.5, 6.84], [5.67, 4.29, 6.86], [1.87, 7.97, 8.91], [3.06, 5.74, 8.91], [5.56, 5.75, 8.9], [4.4, 7.96, 8.88], [3.24, 7.26, 10.9], [4.13, 5.03, 11.04], [1.71, 5.26, 11.08], [-1.63, 6.86, 11.01], [1.09, 1.63, 11.28]]}, "notes_on_the_results": {"doubts": ["For Os in place of Cu, with one Cu vacancy, at the interface: in this narrow cell it can travel through its periodic image, by a closed row of displaced atoms or by leaving a part of itself behind, which is no lone defect's route. Such forms, and the hops whose proposed paths do so, were set aside. ", "For Os in place of Cu, with one Cu vacancy, at the interface: its highest hop along [-101] moves 3 atoms at once, by 7.3 Å in all, in a cell only 8.8 Å wide, so its barrier may depend on that width.", "For Os in place of Cu, with one Cu vacancy, at the interface: its highest hop along [1-21] moves 3 atoms at once, by 7.3 Å in all, in a cell only 8.8 Å wide, so its barrier may depend on that width.", "For Os as an interstitial, or on a site beside an interstitial Cu atom, at the interface: in this narrow cell its displaced atoms can form a row that closes on its own image, which is no lone defect. Such forms were set aside, with the hops whose proposed paths pass them, though one such form lies 1.94 eV lower in r²SCAN, at the relaxations' settings. "]}, "run_times": ["search for forms and paths on the learned potential PET-MAD, 31 runs (107 to 148 atoms): 1 to 4,019 s each on 8 vCPUs (AMD EPYC, AMD EPYC 9755, Intel Xeon).", "search for forms and paths on the learned potential PET-MAD, 5 runs (146 to 148 atoms): 92 to 2,402 s each on 16 vCPUs (AMD EPYC 9755, Intel Xeon 6975P-C).", "force constants on the learned potential PET-MAD, from which DFT's optimiser starts, 33 runs (146 to 148 atoms): 51 to 258 s each on 8 vCPUs (AMD EPYC 9755).", "r²SCAN relaxations of forms, paths and saddles in the DFT code, 41 runs (146 to 148 atoms): 16 to 430 s each on one H100.", "r²SCAN single point, with a search for lower electronic states, in the DFT code, 17 runs (107 to 148 atoms): 32 to 83 s each on one H100.", "PBEsol stresses of the perfect crystal, for its lattice, in the DFT code (1 atoms): 4 s on 16 vCPUs (AMD EPYC).", "PBEsol single point, with a search for lower electronic states, in the DFT code, 12 runs (107 to 148 atoms): 23 to 34 s each on one H100.", "RPBE stresses of the perfect crystal, for its lattice, in the DFT code (1 atoms): 5 s on 16 vCPUs (AMD EPYC).", "RPBE single point, with a search for lower electronic states, in the DFT code, 12 runs (107 to 148 atoms): 25 to 34 s each on one H100.", "PBEsol single point, with a search for lower electronic states, in the DFT code (147 atoms): 26 s on one H200.", "RPBE single point, with a search for lower electronic states, in the DFT code (147 atoms): 28 s on one H200.", "r²SCAN relaxations of forms, paths and saddles in the DFT code, 6 runs (107 to 108 atoms): 383 to 1,755 s each on 16 vCPUs (Intel Xeon 6975P-C, Intel Xeon Platinum 8488C).", "r²SCAN single point, with a search for lower electronic states, in the DFT code (108 atoms): 441 s on 16 vCPUs (AMD EPYC)."]}